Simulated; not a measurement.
{"formula": "BaClF", "space_group": "P4/nmm", "property": "sound speeds, the Debye temperature, and rough estimates of the thermal conductivity", "method": {"name": "Christoffel's equation for sound, starting from the crystal as relaxed in BLYP", "program": "dft", "run_in": "BLYP", "by_quantity": ["Debye temperature, longitudinal speed of sound, transverse speed of sound: BLYP, from the elastic constants"], "in_general": "The elastic constants, from strained cells in the ground state's own method, give the speeds and the Debye temperature. Cahill's model gives the conductivity of a glass, and Slack's formula a rough one for the crystal, with no scattering calculated and the anharmonicity guessed from Poisson's ratio. In our test on 51 measured crystals, with r²SCAN's elastic constants, Slack's was typically off by a factor of 2.6, either way. The ground state's own program gives the stresses. Our own scripts fit the elastic constants to them, and apply the published formulas."}, "structure": {"origin_choice": 2, "cell": {"a": 4.497, "c": 7.459}, "sites": [["Ba", "2c", 0.25, 0.25, 0.2027], ["Cl", "2c", 0.25, 0.25, 0.6466], ["F", "2a", 0.75, 0.25, 0]], "relaxed_in": "BLYP", "starting_structure": "a measured one from the Crystallography Open Database"}, "values": {"longitudinal_sound_speed_of_a_polycrystal_in_km/s": 3.76, "shear_sound_speed_of_a_polycrystal_in_km/s": 1.98, "Debye_mean_of_the_sound_speeds_in_km/s": 2.21, "highest_sound_speed_in_any_direction_in_km/s": 3.88, "lowest_sound_speed_in_any_direction_in_km/s": 1.77, "acoustic_impedance_of_a_polycrystal_in_MRayl": 15.9, "Debye_temperature_from_the_elastic_constants_in_K": 225, "least_lattice_thermal_conductivity_at_300_K_by_Cahill's_model_in_W/(m_K)": 0.48, "lattice_thermal_conductivity_at_300_K_by_Slack's_formula_in_W/(m_K)": 2.0}, "notes_on_the_results": {"notes": ["Sound, from the elastic constants by the DFT code's BLYP: in a polycrystal 3.76 km/s lengthwise and 1.98 in shear, from a bulk modulus of 37.5 GPa, a shear modulus of 16.6 GPa and a density of 4.22 g/cm³. Its acoustic impedance is 15.9 MRayl.", "The three waves' speeds in km/s are 3.88, 2.07 and 1.99 along a; 3.51, 1.99 and 1.99 along c. Over all directions they range from 1.77 to 3.88.", "Debye temperature: 225 K, from a mean speed of 2.21 km/s, which is over the single crystal's directions and weights the slowest waves most.", "Cahill's model gives 0.48 W/(m K) at 300 K for the conductivity that its lattice would have as a glass, which is roughly the least that it could have.", "Slack's formula gives 2 W/(m K) at 300 K, for 6 atoms in the primitive cell and a Grüneisen parameter of 1.81, which is only guessed from Poisson's ratio, 0.31. No scattering of phonons was calculated."]}, "run_times": {"this_calculation": ["BLYP relaxation in a fixed cell for the elastic constants, 5 runs (6 atoms, 128 k-points): from 3 s (1 step) to 14 s (5 steps) on 4 vCPUs (AMD EPYC), summing to 45 s."]}}